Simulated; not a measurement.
{"formula": "Rh2SnSb", "space_group": "Pmc2_1", "property": "electric field gradients and quadrupole couplings", "method": {"name": "r²SCAN", "program": "dft", "known_error": "In our tests on 74 crystals, 83 quadrupole couplings of various elements lay typically 10% from the measured ones, and within 25% four times in five, though small ones can be far off."}, "notes": ["The gradients are for atoms at rest. Vzz is the tensor's principal value of largest size. A coupling is the size of eQVzz/h, for the isotope's tabulated quadrupole moment Q (Stone, IAEA, INDC(NDS)-0833, 2021). A site's number counts its element's sites in the structure's order.", "Spin–orbit coupling is left out, which can move the gradients at and beside Sn and Sb. In our tests it moved some heavy elements' by next to nothing, and Bi's in Bi₂Se₃ by over half."], "caution": "Some of these results are doubtful; see the notes after them.", "values": {"sites": {"Rh1": {"Vzz_1e21_V_per_m2": 5.05, "asymmetry": 0.49}, "Rh2": {"Vzz_1e21_V_per_m2": -2.33, "asymmetry": 0.96}, "Sn": {"Vzz_1e21_V_per_m2": 9.97, "asymmetry": 0.76}, "Sb": {"Vzz_1e21_V_per_m2": -9.75, "asymmetry": 0.9, "Vzz_axis": "towards a neighbouring Rh", "isotope": "121Sb", "quadrupole_coupling_size_MHz": 128, "highest_NQR_line_MHz": 34.4}}}, "structure": {"cell": {"a": 3.878, "b": 6.554, "c": 5.837}, "sites": [["Rh", "2a", 0, 0.0453, 0], ["Rh", "2b", 0.5, 0.4545, 0.0117], ["Sn", "2a", 0, 0.3392, 0.3052], ["Sb", "2b", 0.5, 0.1669, 0.703]], "relaxed_in": "r²SCAN", "starting_structure": "a calculated one from the Open Quantum Materials Database"}, "ground_state": {"method": "r²SCAN", "program": "dft", "energy_above_hull_meV_per_atom": 0, "magnetic_order": "none"}, "notes_on_the_results": {"notes": ["By Löwdin's projections, Sb's p orbital along the axis of Vzz holds 1.12 electrons, and the two across it 1.05 each on average. These counts move charge from anions to cations, so they compare only between sites with like neighbours, and to about 0.03 electron. In our tests an imbalance of under 0.2 electron followed the gradient poorly.", "At Rh1, Rh2 and Sn, a coarser mesh of k-points may change the gradient by up to a quarter, or by 0.04 × 10²¹ V/m² where it is small.", "Where the asymmetry is near 1, Vzz's sign and axis say little."]}, "run_times": {"this_property": ["r²SCAN single point with electric field gradients, 2 runs (8 atoms): 21 s (1,232 k-points) and 38 s (2,700 k-points) on 16 vCPUs (AMD EPYC).", "r²SCAN single point (8 atoms, 600 k-points): 49 s on 4 vCPUs (AMD EPYC).", "Together these used 19 vCPU-minutes."]}}